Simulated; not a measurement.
{"material": "amorphous Hf₅₁Ti₂₇Al₂₂ oxide", "family": "amorphous high-κ oxides", "design": {"base": "Hf", "second": "Al", "second_percent": 22, "third": "Ti", "third_percent": 27, "fourth": null, "fourth_percent": 0, "nitrogen": 0}, "nominal_atomic_percent": {"Al": 7.61, "Hf": 17.65, "O": 65.4, "Ti": 9.34}, "method": "One cell of this glass, which learned potentials quenched from the melt and DFT then relaxed. One cell's values scatter about the glass's. Springs kept the hot anions from pairing. So fast a quench leaves more disorder than a real glass has, and the composition may really crystallise or unmix. VASP then calculated the cells in r²SCAN+rVV10 at one k-point, without spin. A cell counts as relaxed if no force is over 0.15 eV/Å. A learned potential proposes how the ions follow a strain or a field, and directions in which it slides are pinned. That can leave one cell's modulus a fifth too high. The moduli are Voigt's averages, an upper bound. Neighbours are counted within 1.32 times the cation's usual distance to its three nearest anions, and their means are over the cations. The mean bond length averages each kind of bond's median. The formation energy is from the elements' crystals and molecules, whose runs had their own cutoff and k-meshes, with no correction. The electrons' responses are plain r²SCAN's. The spectrum is of independent electrons on a finer mesh, with the empty bands raised by HSE06's shift. Tauc's line is fitted where α is 30,000 to 200,000 per cm, and no gap is given where it ends well below the cells' lowest transitions. The index is at 633 nm, from ε∞ in a finite field, with that spectrum's dispersion.", "check_against_measurements": {"summary": "Against measurements on dense films and bulk glasses of oxides and oxynitrides, this method's mean error, and its root-mean-square error in a change, were: density 1% low and 5% (45 cases); Young's modulus 18% low and 21% (29 cases); index 1% high and 3% (34 cases); dielectric constant κ 3% low and 37% (76 cases); Tauc gap 13% low and 23% (31 cases, and 1 with no value). Over amorphous materials of all sorts, they were 1% high and 2% for 50 bond lengths, and 1% high and 13% for 53 coordination numbers. No formation energy or thermal conductivity was compared.", "properties": {"density": {"bar": "met", "least_change_taken_as_resolved": "12%"}, "Young's modulus": {"bar": "missed, with an error in a change of 21% (23% among films), against a bar of 11% and 64% for predicting no change", "least_change_taken_as_resolved": "26%"}, "refractive index": {"bar": "missed, with an error in a change of 4.1% among films, against a bar of 3.5% and 19% for predicting no change", "least_change_taken_as_resolved": "7%"}, "dielectric constant κ": {"bar": "missed, with an error in a change of 37% (45% among films), against a bar of 15% and 90% for predicting no change", "least_change_taken_as_resolved": "57%"}, "Tauc gap": {"bar": "missed, with an error in a change of 23%, against a bar of 9% and 39% for predicting no change", "least_change_taken_as_resolved": "26%"}, "mean bond length": {"bar": "missed, with an error in a change of 2.7% among films, against a bar of 2% and 22% for predicting no change", "least_change_taken_as_resolved": "4%"}, "mean coordination number": {"bar": "missed, with an error in a change of 13% (15% among films), against a bar of 10% and 69% for predicting no change", "least_change_taken_as_resolved": "17%"}}}, "atoms_in_the_cell": {"Al": 8, "Hf": 18, "O": 68, "Ti": 10}, "density_g_per_cm3": 6.938, "youngs_modulus_gpa": 143.345, "mean_coordination": 6.056, "mean_bond_length_angstrom": 2.016, "formation_energy_ev_per_atom": -3.496, "static_dielectric_constant": 21.644, "refractive_index": 2.125, "tauc_gap_ev": 4.195, "bulk_modulus_gpa": 126.128, "shear_modulus_gpa": 54.688, "electronic_dielectric_constant": 4.347, "hse06_gap_between_levels_at_gamma_ev": 3.705, "failures": [], "structure_from_the_learned_potential": {"cubic_cell_side_angstrom": 10.65, "positions_angstrom": {"Al": [[1.701, 4.659, 6.525], [7.871, 7.245, 0.603], [1.917, 2.002, 2.535], [2.307, 9.625, 7.864], [0.638, 2.163, 6.569], [10.535, 0.094, 9.773], [6.006, 5.257, 1.071], [6.69, 2.175, 9.594]], "Hf": [[4.054, 3.388, 0.972], [4.961, 0.144, 7.704], [4.031, 0.106, 0.108], [9.72, 6.144, 6.864], [4.199, 5.2, 4.208], [6.83, 4.847, 6.276], [8.016, 1.809, 6.542], [4.696, 10.42, 3.704], [10.104, 8.722, 2.219], [4.329, 4.166, 8.515], [7.37, 8.741, 5.464], [3.953, 2.409, 5.59], [1.805, 7.57, 4.546], [10.109, 9.99, 6.835], [7.303, 0.177, 1.819], [0.871, 3.556, 9.682], [1.278, 5.532, 1.869], [6.847, 3.057, 3.531]], "O": [[9.227, 6.957, 1.729], [10.078, 5.075, 8.684], [6.534, 2.876, 5.613], [8.75, 2.461, 4.556], [2.047, 7.985, 8.651], [3.929, 9.014, 7.246], [2.621, 6.184, 3.352], [8.718, 5.468, 5.247], [7.766, 5.378, 0.057], [8.953, 10.339, 2.945], [6.397, 3.834, 8.582], [2.277, 3.723, 1.986], [4.559, 5.109, 2.151], [0.294, 1.755, 10.165], [8.446, 7.85, 3.985], [5.279, 10.274, 1.713], [0.321, 8.854, 4.052], [3.257, 0.19, 8.843], [5.547, 9.974, 9.565], [5.986, 9.06, 4.17], [4.913, 4.83, 10.387], [2.84, 3.535, 9.951], [0.18, 9.381, 0.294], [0.871, 0.495, 2.8], [0.317, 2.818, 3.24], [9.86, 1.464, 7.316], [6.502, 3.559, 1.52], [2.757, 5.362, 7.808], [9.302, 8.083, 6.729], [6.381, 1.118, 3.391], [4.854, 4.61, 6.366], [2.976, 9.28, 4.039], [6.49, 7.028, 6.149], [0.116, 5.635, 3.564], [6.708, 6.698, 1.893], [10.607, 0.662, 5.149], [10.4, 4.247, 0.813], [8.502, 4.46, 2.857], [8.266, 10.512, 5.896], [7.322, 7.795, 9.636], [7.756, 6.033, 7.877], [2.133, 1.318, 6.07], [9.065, 10.118, 8.848], [6.66, 9.212, 7.502], [3.031, 1.26, 3.847], [2.713, 4.046, 5.193], [3.068, 1.474, 1.25], [3.073, 8.986, 0.375], [6.812, 1.19, 8.074], [3.466, 6.89, 5.634], [8.558, 2.0, 2.011], [5.086, 2.002, 10.351], [4.76, 3.215, 3.819], [1.175, 7.669, 1.898], [8.429, 3.737, 7.182], [0.783, 10.323, 8.348], [4.315, 2.297, 7.584], [7.402, 0.75, 10.586], [7.978, 9.105, 0.854], [4.87, 0.518, 5.658], [1.363, 3.27, 7.761], [1.683, 6.123, 0.004], [6.421, 5.232, 4.184], [8.336, 2.963, 10.001], [4.886, 6.598, 8.396], [1.443, 9.341, 6.201], [0.186, 3.786, 5.798], [0.929, 6.32, 6.141]], "Ti": [[7.426, 9.759, 9.593], [9.851, 1.237, 3.483], [1.696, 10.622, 4.601], [8.254, 4.533, 8.967], [3.363, 7.142, 7.476], [10.027, 4.139, 4.189], [7.939, 6.286, 3.312], [8.687, 3.649, 1.089], [1.671, 8.014, 0.002], [6.434, 7.443, 8.007]]}}, "structure_relaxed_by_dft": {"cubic_cell_side_angstrom": 10.614, "positions_angstrom": {"Al": [[1.69, 4.625, 6.501], [7.857, 7.217, 0.584], [1.912, 2.008, 2.533], [2.31, 9.583, 7.853], [0.648, 2.123, 6.55], [10.484, 0.092, 9.751], [5.98, 5.264, 1.053], [6.68, 2.162, 9.554]], "Hf": [[4.05, 3.381, 0.983], [4.957, 0.154, 7.661], [4.014, 0.109, 0.103], [9.671, 6.095, 6.85], [4.165, 5.186, 4.173], [6.78, 4.845, 6.249], [8.002, 1.821, 6.521], [4.683, 10.36, 3.681], [10.041, 8.683, 2.249], [4.309, 4.139, 8.493], [7.389, 8.716, 5.444], [3.981, 2.411, 5.561], [1.769, 7.533, 4.511], [10.084, 9.945, 6.823], [7.274, 0.162, 1.822], [0.873, 3.545, 9.653], [1.232, 5.521, 1.867], [6.814, 3.053, 3.513]], "O": [[9.232, 6.899, 1.684], [10.036, 5.056, 8.665], [6.486, 2.861, 5.591], [8.716, 2.474, 4.548], [2.03, 7.953, 8.643], [3.951, 8.944, 7.257], [2.593, 6.147, 3.326], [8.671, 5.453, 5.213], [7.73, 5.371, 0.048], [8.925, 10.315, 2.955], [6.391, 3.812, 8.526], [2.261, 3.723, 1.976], [4.539, 5.112, 2.123], [0.287, 1.748, 10.163], [8.464, 7.831, 3.928], [5.262, 10.23, 1.69], [0.32, 8.876, 4.078], [3.25, 0.191, 8.806], [5.535, 9.937, 9.525], [6.036, 9.038, 4.1], [4.909, 4.812, 10.336], [2.834, 3.522, 9.921], [0.158, 9.349, 0.316], [0.868, 0.507, 2.806], [0.307, 2.831, 3.228], [9.822, 1.461, 7.323], [6.487, 3.564, 1.508], [2.732, 5.321, 7.789], [9.264, 8.048, 6.669], [6.336, 1.124, 3.363], [4.807, 4.569, 6.314], [2.974, 9.232, 4.037], [6.459, 7.016, 6.111], [0.094, 5.655, 3.583], [6.7, 6.686, 1.885], [10.596, 0.708, 5.166], [10.354, 4.233, 0.811], [8.476, 4.446, 2.842], [8.254, 10.495, 5.849], [7.266, 7.77, 9.599], [7.711, 6.035, 7.844], [2.16, 1.285, 6.069], [9.046, 10.044, 8.796], [6.66, 9.2, 7.452], [3.038, 1.25, 3.834], [2.689, 4.013, 5.163], [3.063, 1.47, 1.255], [3.056, 8.96, 0.393], [6.811, 1.168, 8.05], [3.437, 6.86, 5.601], [8.521, 1.99, 2.025], [5.082, 1.998, 10.311], [4.735, 3.211, 3.766], [1.169, 7.658, 1.949], [8.417, 3.772, 7.128], [0.79, 10.29, 8.34], [4.327, 2.273, 7.558], [7.402, 0.743, 10.552], [7.963, 9.058, 0.863], [4.879, 0.498, 5.626], [1.366, 3.238, 7.74], [1.635, 6.115, 0.01], [6.389, 5.225, 4.16], [8.299, 2.958, 9.962], [4.857, 6.504, 8.32], [1.455, 9.292, 6.204], [0.177, 3.765, 5.794], [0.922, 6.288, 6.136]], "Ti": [[7.401, 9.728, 9.553], [9.824, 1.241, 3.489], [1.709, 10.577, 4.605], [8.201, 4.533, 8.935], [3.313, 7.096, 7.446], [9.974, 4.14, 4.199], [7.921, 6.26, 3.289], [8.651, 3.618, 1.085], [1.642, 8.001, 0.028], [6.363, 7.444, 7.963]]}}, "run_times": ["melt and quench on the learned potential PET-MAD-S 1.6 (with VASP's single points, to correct its pressure), 6 runs (99 to 104 atoms): 6,904 to 10,964 s each on 4 vCPUs (AMD EPYC).", "r²SCAN+rVV10 relaxation in VASP, 6 runs (99 to 104 atoms): 438 to 1,363 s each on 16 vCPUs (AMD EPYC, Intel Xeon).", "r²SCAN response to a field in VASP, 4 runs (101 to 104 atoms): 1,141 to 1,822 s each on 16 vCPUs (AMD EPYC, Intel Xeon).", "r²SCAN+rVV10 force constants in VASP, 4 runs (101 to 104 atoms): 779 to 1,535 s each on 16 vCPUs (AMD EPYC, Intel Xeon).", "r²SCAN+rVV10 elastic constants in VASP, 6 runs (99 to 104 atoms): 1,010 to 2,900 s each on 16 vCPUs (AMD EPYC, Intel Xeon).", "HSE06 levels in VASP, 4 runs (101 to 104 atoms): 211 to 303 s each on 16 vCPUs (AMD EPYC, Intel Xeon).", "r²SCAN optical spectrum in VASP, 4 runs (101 to 104 atoms): 585 to 1,391 s each on 16 vCPUs (AMD EPYC, Intel Xeon)."]}